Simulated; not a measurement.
{"formula": "Si2H6S", "space_group": "Pbcn", "property": "electric field gradients and quadrupole couplings", "method": {"name": "r²SCAN+rVV10", "program": "dft", "known_error": "In our tests on 74 crystals, 83 quadrupole couplings of various elements lay typically 10% from the measured ones, and within 25% four times in five, though small ones can be far off."}, "notes": ["The gradients are for atoms at rest. Vzz is the tensor's principal value of largest size. A coupling is the size of eQVzz/h, for the isotope's tabulated quadrupole moment Q (Stone, IAEA, INDC(NDS)-0833, 2021). A site's number counts its element's sites in the structure's order.", "Our tests had no ²H.", "The remaining notes are on the crystal's structure and ground state.", "In a crystal of molecules, the gap in r²SCAN+rVV10 was typically 35 to 45% narrower than by G₀W₀ in our tests."], "values": {"sites": {"Si1": {"Vzz_1e21_V_per_m2": 5.5, "asymmetry": 0.11}, "Si2": {"Vzz_1e21_V_per_m2": 5.48, "asymmetry": 0.07}, "H1": {"Vzz_1e21_V_per_m2": 1.38, "asymmetry": 0.02, "isotope": "2H", "quadrupole_coupling_size_MHz": 0.095, "highest_NQR_line_MHz": 0.072}, "H2": {"Vzz_1e21_V_per_m2": 1.38, "asymmetry": 0.0, "isotope": "2H", "quadrupole_coupling_size_MHz": 0.096, "highest_NQR_line_MHz": 0.072}, "H3": {"Vzz_1e21_V_per_m2": 1.41, "asymmetry": 0.01, "isotope": "2H", "quadrupole_coupling_size_MHz": 0.098, "highest_NQR_line_MHz": 0.073}, "H4": {"Vzz_1e21_V_per_m2": 1.4, "asymmetry": 0.01, "isotope": "2H", "quadrupole_coupling_size_MHz": 0.097, "highest_NQR_line_MHz": 0.073}, "H5": {"Vzz_1e21_V_per_m2": 1.38, "asymmetry": 0.0, "isotope": "2H", "quadrupole_coupling_size_MHz": 0.096, "highest_NQR_line_MHz": 0.072}, "H6": {"Vzz_1e21_V_per_m2": 1.38, "asymmetry": 0.01, "isotope": "2H", "quadrupole_coupling_size_MHz": 0.096, "highest_NQR_line_MHz": 0.072}, "S": {"Vzz_1e21_V_per_m2": -12.9, "asymmetry": 0.53, "Vzz_axis": "at 90° to its shortest bond (to Si)", "isotope": "33S", "quadrupole_coupling_size_MHz": 21.7, "highest_NQR_line_MHz": 11.3}}}, "structure": {"cell": {"a": 7.829, "b": 14.474, "c": 8.618}, "sites": [["Si", "8d", 0.0773, 0.2178, 0.0095], ["Si", "8d", 0.2428, 0.4715, 0.4017], ["H", "8d", 0.0904, 0.1701, 0.4977], ["H", "8d", 0.0765, 0.0042, 0.8715], ["H", "8d", 0.0752, 0.2947, 0.1221], ["H", "8d", 0.1416, 0.4469, 0.9487], ["H", "8d", 0.1277, 0.2492, 0.8523], ["H", "8d", 0.1682, 0.4265, 0.2628], ["S", "8d", 0.2325, 0.377, 0.5946]], "relaxed_in": "r²SCAN+rVV10", "starting_structure": "a measured one from the Crystallography Open Database"}, "ground_state": {"method": "r²SCAN+rVV10", "program": "dft", "energy_above_hull_meV_per_atom": 0, "magnetic_order": "none"}, "notes_on_the_results": {"notes": ["By Löwdin's projections, S's p orbital along the axis of Vzz holds 1.81 electrons, and the two across it 1.41 each on average. These counts move charge from anions to cations, so they compare only between sites with like neighbours, and to about 0.03 electron. In our tests such counts followed large changes of a gradient, but not always those of about 10%.", "The remaining notes are on the crystal's structure and ground state.", "Its volume ends 6% smaller than in the measured structure from which it began. The calculation leaves out thermal and zero-point expansion."]}, "run_times": {"this_property": ["r²SCAN+rVV10 single point with electric field gradients (72 atoms, 48 k-points): 17 s on 16 vCPUs (AMD EPYC).", "r²SCAN+rVV10 single point (72 atoms, 48 k-points): 25 s on 16 vCPUs (AMD EPYC).", "Together these used 11 vCPU-minutes."]}}